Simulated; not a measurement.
{"formula": "Rb3VO2S2", "space_group": "Fmm2", "property": "Bader charges", "method": {"name": "r²SCAN+rVV10, with Bader's analysis of the density", "program": "our DFT code", "known_error": "In our tests on over 100 crystals, our DFT code's and VASP's mean charges of an element differed by 0.01 e in the median, and by about 0.3 e at most, in perchlorates, where our DFT code's match a calculation with all the electrons."}, "notes": ["A Bader charge is not an oxidation state: in a salt it's usually smaller, and in an alloy it also counts how the atoms share the space.", "Our own script averages the atoms' charges, and gives any maximum of the density on a bond between two like atoms of a non-metal or metalloid to those atoms.", "The remaining notes are on the crystal's structure and ground state.", "In our tests on thirteen oxides of pentavalent V, the gap in r²SCAN was from 13% narrower than the measured one to 30% wider, and more often wider."], "caution": "The crystal's structure or ground state is in some doubt; see the notes after the results.", "values": {"mean_charges_e": {"Rb": 0.83, "V": 1.97, "O": -1.07, "S": -1.16}, "mean_basin_volumes_Å3": {"Rb": 27.9, "V": 8.8, "O": 20.3, "S": 36.7}}, "structure": {"cell": {"a": 10.215, "b": 10.361, "c": 7.884}, "sites": [["Rb", "4a", 0, 0, 0], ["Rb", "8b", 0.25, 0.25, 0.1566], ["V", "4a", 0, 0, 0.5528], ["O", "8d", 0.1322, 0, 0.6765], ["S", "8c", 0, 0.1769, 0.3953]], "relaxed_in": "r²SCAN+rVV10", "starting_structure": "a calculated one, made by putting other elements into a structure from the Materials Project or the Crystallography Open Database and relaxing it with the learned potential PET-OMat"}, "ground_state": {"method": "r²SCAN+rVV10", "program": "our DFT code", "energy_above_hull_meV_per_atom": 35, "magnetic_order": "none"}, "notes_on_the_results": {"notes": ["The remaining notes are on the crystal's structure and ground state.", "The crystal's relaxation moved far from the starting structure."]}, "run_times": {"this_property": ["Our DFT code, r²SCAN+rVV10 single point with Bader charges (8 atoms, 192 k-points): 30 s on 4 vCPUs (Intel Xeon)."]}}